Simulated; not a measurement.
{"formula": "SrPt3P", "space_group": "P4/nmm", "property": "plasma frequency and Fermi velocity", "method": {"name": "r²SCAN", "program": "The DFT code and BoltzTraP2 26.3.1", "known_error": "In our tests on 28 metals, its plasma frequencies missed the measured ones by 13% in the median and were mostly too high, most of all in the magnets Fe and FeSn, at 1.7 and 2.6 times the measured."}, "notes": ["BoltzTraP2 interpolated the bands from 120 irreducible k-points. The sums over the Fermi surface are at 300 K, without spin–orbit coupling. The plasma frequency is Drude's, unscreened. All electrons are taken to have one mean free path λ, which isn't calculated. Correlations that make electrons heavier are left out."], "structure": {"origin_choice": 2, "cell": {"a": 5.834, "c": 5.416}, "sites": [["Sr", "2a", 0.75, 0.25, 0], ["Pt", "2c", 0.25, 0.25, 0.1367], ["Pt", "4e", 0, 0, 0.5], ["P", "2c", 0.25, 0.25, 0.724]], "relaxed_in": "r²SCAN", "starting_structure": "a calculated one from the Materials Cloud three-dimensional crystals database, as copied in the data set Massive Atomic Diversity"}, "values": {"plasma_frequency_eV": 3.66, "rms_fermi_velocity_1e5_m_per_s": 4.62, "resistivity_times_mean_free_path_1e-16_ohm_m2": 18.4, "lowest_plasma_frequency_eV": 3.45, "highest_plasma_frequency_eV": 4.04, "resistivity_times_mean_free_path_along_best_axis_1e-16_ohm_m2": 14.1, "resistivity_times_mean_free_path_along_worst_axis_1e-16_ohm_m2": 21.8}, "ground_state": {"method": "r²SCAN", "program": "dft", "energy_above_hull_meV_per_atom": 0, "magnetic_order": "none"}, "notes_on_the_results": {"notes": ["The plasma frequency is 3.45 eV in the ab plane and 4.04 along c, with a root mean square of 3.66.", "The resistivity times λ is 21.8 × 10⁻¹⁶ Ω m² in the ab plane and 14.1 along c, with a harmonic mean of 18.4."]}, "run_times": {"this_property": ["r²SCAN single point with band energies (10 atoms, 250 k-points, bands at 54 k-points): 13 s on 4 vCPUs (AMD EPYC).", "r²SCAN single point with band energies, 2 runs (10 atoms, 250 k-points): 8 s (bands at 120 k-points) and 12 s (bands at 320 k-points) on 16 vCPUs (AMD EPYC).", "BoltzTraP2, band interpolation and Boltzmann transport, 2 runs (10 atoms, 5 bands): 4 s (54 irreducible k-points) and 4 s (120 irreducible k-points) on 4 vCPUs (Intel Xeon).", "Together these used 6.7 vCPU-minutes."]}}